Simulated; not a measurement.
{"formula": "CaMnMo2O8", "space_group": "I-4m2", "property": "band gap and magnetic moments under pressure", "method": {"name": "r²SCAN+U (U = 1.7 eV on Mn and 2.7 eV on Mo), from cells of slightly less and more volume with the shape and atoms relaxed, at 0 K", "program": "dft", "known_error": "In our tests of r²SCAN on nine mostly stiff crystals without moments, the gap's dE/d ln V was on average 1.0 eV from the measured one and its dE/dP 7 meV per GPa, though a soft crystal's error per GPa can be many times that, and those tests say nothing of a magnet's slopes."}, "notes": ["The remaining notes are on the crystal's structure and ground state.", "In our tests on oxides of divalent Mn or Ni, the gap in r²SCAN with a U was mostly too narrow, by up to 1.8 eV.", "r²SCAN+U can choose the wrong magnetic order, or give one to a crystal that really has none."], "caution": "Some of these results are doubtful; see the notes after them.", "values": {"gap_slope_with_pressure_meV_per_GPa": -83.0, "gap_slope_with_log_volume_eV": 7.51, "least_direct_gap_slope_with_log_volume_eV": 7.51, "log_moment_slope_with_log_volume": 0.05, "hydrostatic_bulk_modulus_GPa": 90.4}, "structure": {"cell": {"a": 7.15, "c": 6.593}, "sites": [["Ca", "2a", 0, 0, 0], ["Mn", "2c", 0, 0.5, 0.25], ["Mo", "2b", 0, 0, 0.5], ["Mo", "2d", 0, 0.5, 0.75], ["O", "8i", 0.1978, 0, 0.6625], ["O", "8i", 0.3074, 0, 0.0839]], "relaxed_in": "r²SCAN+U (U = 1.7 eV on Mn and 2.7 eV on Mo)", "starting_structure": "a calculated one from the Alexandria database"}, "ground_state": {"method": "r²SCAN+U", "program": "dft", "energy_above_hull_meV_per_atom": 82, "band_gap_eV": 3.61, "magnetic_order": "antiferromagnetic"}, "notes_on_the_results": {"notes": ["With 2% less and more volume (steps of 0.02 in ln V), and the shape and atoms relaxed, in the same magnetic order, the pressure changes by +1.90 and −1.72 GPa, which is a bulk modulus of 90.4 GPa. Each 1% of volume changes a by 0.32% and c by 0.36%.", "The r²SCAN+U gap changes by −153 meV when squeezed and by +148 meV when stretched, so dE/d ln V is 7.51 eV and dE/dP is −83.0 meV per GPa.", "The gap stays direct, so the least direct gap has nearly the same slope.", "The integral of the spin density's size, which is 0.41 μB per atom, changes by −0.11% when squeezed and by +0.10% when stretched, so d ln m/d ln V is 0.05.", "A small strain leads to a lower energy, so the structure may be unstable, and these results are for it with its symmetry kept."]}, "run_times": {"this_property": ["r²SCAN+U relaxation in a fixed cell, 5 runs (24 atoms, 108 k-points, spin-polarised): from 15 s (1 step) to 65 s (2 steps) on 16 vCPUs, summing to 3.2 min.", "r²SCAN+U single point with band energies, 3 runs (24 atoms, 108 k-points, bands at 21 k-points, spin-polarised): 24 to 54 s each on 16 vCPUs (Intel Xeon), summing to 1.7 min.", "Together these used 78 vCPU-minutes."]}}